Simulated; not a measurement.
{"film": "amorphous Al₂O₃", "gas": "He", "method": "Plane-wave PAW DFT in VASP 6.6.1, at Γ, in fixed periodic cells with one neutral molecule or atom of the gas. The learned potential PET-MAD-S 1.6, with D3, proposed the sites and paths, and chose the optimiser's steps. Any structure here was then relaxed on r²SCAN+rVV10's own forces, with a cutoff of 400 eV and VASP's standard PAW datasets for most non-metals. Those settings also gave the vibrations, and leave multiple bonds such as N₂'s about 1% too long. Energies are single points at those structures, with more accurate datasets and a cutoff of 600 eV, in r²SCAN+rVV10, rev-vdW-DF2, PBE0-D3(BJ) and r²SCAN. The last lacks long-range dispersion, and any of them may prefer another site or path than the first's. Spin is assumed to be absent. Energies have no zero-point or thermal term, unless they say so.", "cells": "The film is modelled by 6 periodic cells, with no surface, which were chosen from 8 for a low energy and a wide gap. First the learned potential PET-MAD-S 1.6 quenched them from the melt at a median of about 60 K/ps, with springs to keep hot anions from pairing. r²SCAN, in an earlier build of our DFT code, then aged each by keeping whichever of over 100 local disturbances lowered it, and r²SCAN+rVV10 relaxed it to zero stress. This case tried 5 of them, with their atoms relaxed again in VASP.", "check_against_measurements": "This case has no verdict of its own. r²SCAN+rVV10's medians, with zero-point energy, were compared with measurements by marks that were set beforehand. Plain, melt-quenched amorphous SiO₂ passes, against silica glass. For He, Ne, H₂, O₂, Ar and N₂ the barriers to diffusion are off by 0.11 eV (14%) on average, and the permeabilities, at 200 to 1,000 °C, by a factor of 5. With Kr too, the permeabilities' activation energies are off by 0.16 eV (19%). Ar's barriers are too high, and O₂'s and N₂'s too low. SiO₂ of ordinary density that was built by bond switching is too open: its permeabilities are about 30 times too high, and their activation energies just miss their mark of 25%. A looser set of four barriers to diffusion, whose real films may differ from these cells, is off by 44%, and misses its mark of 35%. He's in amorphous ZrSiO₄ is within 1%, and water's is too low by under 10% in SiO₂ and by about a quarter in porous SiCOH, but H₂'s in hydrogenated carbon is six times too high. Against membranes that probably have pores or defects, with no mark, the activation energies of He and H₂ in SiC:H are six to eight times too high, and in the most methylated SiCOH, He's is about 20% too high and CO₂'s a third of the measured one. So a deposited film may pass a gas far more easily than these cells do.", "known_errors": "These are of the barrier to permeation in r²SCAN+rVV10, with percentages of the values' mean size. A case's cells scatter by 0.42 eV (37%) on average, as a standard deviation, so a median of five is itself rough. In cells of 22 films, nearly all of light elements, eight k-points or single points in a second code (our DFT code) each moved it by under 0.01 eV (under 1%) on average. Relaxing at the final settings moved it by 0.02 eV (1%), mostly through one cell that fell by a fifth. In the learned potential, eight copies of the cell with one molecule lowered it by 0.04 eV (3%) on average, and by up to 0.12 eV, in the 20 that converged. A harder search from another seed gave the same value, to 0.03 eV, in 24 of 28 cells, a lower one in two, a higher one in one, and no path in one. ", "film_alone": {"atoms_in_a_cell": {"Al": 44, "O": 66}, "density_g_per_cm3": 3.18, "median_gap_at_Γ_eV": {"r²SCAN+rVV10": 4.31, "rev-vdW-DF2": 3.71, "PBE0-D3(BJ)": 6.23, "r²SCAN": 4.39}}, "definitions": "A cell's path is the lowest that was found on which the gas can go on without end, in any one direction, through the periodic film. A window is a narrow place between two voids, and a top is a maximum of the energy along a path. The barrier to permeation is the highest top's energy minus the free gas's, and is negative where the whole path lies below that. The barrier to diffusion is that top's energy minus the cell's lowest site's, for a gas that has come to equilibrium among the sites. The gas has to stay whole, with no new covalent bond, though it may bind to a metal's ion, and H₂O, NH₃, HF and H₂ to any cation. Nothing here includes pinholes, cracks, grain boundaries, pores wider than a cell or transport after a reaction, any of which can carry far more in a real film. The potential searched the windows, dropping any hop in which the gas reacts, and it alone shows that a path joins up. DFT converged those of its tops that could be the highest, and their rivals, and then relaxed to both sides of the highest. A ring is a loop of the film's bonds at that top. The gas is followed in straight lines from the top to the minima on both sides, and may cross the smallest ring well before or after the top, which counts only if that ring is still whole. A larger ring is also named if one was found around the gas at the top. A top's lowest vibration is taken for the one along the path, and is left out. The gas's vibrations are harmonic, with the film held. One whose force constant is negative or under 0.05 eV/Å² is listed as soft, and is raised to that wherever it's used. The film's strain energy is that of its atoms as they stand, with the gas taken away, minus the relaxed film's. Two of the film's atoms count as bonded up to 0.33 Å beyond their covalent radii's sum, but not a metal to a metal, Si or Ge, nor two cations that only share an edge. A bond is listed as broken or made only if their distance also changes by more than 0.5 Å.", "cells_with_a_value": 5, "median_barrier_to_permeation_eV": {"r²SCAN+rVV10": 1.54, "rev-vdW-DF2": 1.61, "PBE0-D3(BJ)": 1.51, "r²SCAN": 1.6}, "methods_with_dispersion_agree_on_that": {"on_the_sign": true, "spread_eV": 0.1, "as_a_percent_of_r²SCAN+rVV10's": 6}, "median_barrier_to_diffusion_eV": {"r²SCAN+rVV10": 1.4, "rev-vdW-DF2": 1.44, "PBE0-D3(BJ)": 1.35, "r²SCAN": 1.39}, "r²SCAN+rVV10's_medians_with_the_gas's_zero-point_energy_eV": {"permeation": 1.64, "diffusion": 1.44}, "rough_permeability": {"about": "By transition-state theory at each cell's highest top alone: (kT/h) × (q_top/q_gas) × exp(−E/kT) × L²/(3V) ÷ RT. E is the barrier to permeation with no zero-point energy, L the path's repeat and V the cell's volume. q_top is the partition function of the gas's vibrations there, less the lowest, and q_gas the free ideal gas's in a unit volume, both from the bottoms of their wells. Every method takes r²SCAN+rVV10's vibrations. For a dilute gas, the flux through a film is this times the difference in pressure, divided by the thickness. It leaves out other paths and tops, tunnelling, the film's own motion and any change in the film on heating. It's therefore uncertain by a power of ten at best, and by many where the barrier is high, the film is cold or the cells differ.", "median_log10_of_mol_per_m_s_Pa": {"25 °C": {"r²SCAN+rVV10": -40.6, "rev-vdW-DF2": -41.8, "PBE0-D3(BJ)": -40.0, "r²SCAN": -41.6}, "200 °C": {"r²SCAN+rVV10": -30.6, "rev-vdW-DF2": -31.4, "PBE0-D3(BJ)": -30.2, "r²SCAN": -31.2}, "400 °C": {"r²SCAN+rVV10": -25.6, "rev-vdW-DF2": -26.1, "PBE0-D3(BJ)": -25.3, "r²SCAN": -26.0}}, "r²SCAN+rVV10's_in_each_cell": {"25 °C": [-46.9, -37.5, -37.3, -48.3, -40.6], "200 °C": [-34.4, -28.5, -28.5, -35.5, -30.6], "400 °C": [-28.1, -24.0, -24.1, -29.0, -25.6]}}, "by_cell": {"cell 1": {"search": "The potential tried 74 windows and relaxed 31 hops among 24 sites, in 14,075 force calls. The path repeats after 17.8 Å. DFT was run at 3 of its 8 tops, and at 4 of rival paths.", "highest_top": {"energy_above_the_free_gas_eV": {"r²SCAN+rVV10": 1.94, "rev-vdW-DF2": 2.15, "PBE0-D3(BJ)": 1.84, "r²SCAN": 1.98}, "r²SCAN+rVV10": {"it_is": "a converged saddle", "zero-point_energy_above_the_free_gas's_eV": 0.09, "gas's_wavenumbers_per_cm": [550, 970], "nearest_contacts_Å": "He···Al 1.74, He···O 1.90, He···O 2.04, He···O 2.20, He···O 2.29, He···Al 2.30", "gas's_Bader_charge": -0.06, "from_its_centre_to_the_untouched_film's_nearest_atom_Å": 1.58, "film's_largest_move_Å": "Al 0.67", "film's_strain_energy_eV": 0.5, "part_of_that_which_stays_once_the_film_is_relaxed_without_the_gas_eV": 0.18, "film's_bonds_changed": {"broken": {"Al–O": 1}, "made": {"Al–O": 1}}, "film's_atoms_within_4_Å_of_that_centre": "Al 1.28 1.17 -0.15; O -1.17 -1.03 -1.09; O 1.06 0.70 1.59; O 1.12 0.43 -1.84; O -1.77 1.15 0.89; Al 0.97 -1.30 1.63; Al -2.32 -0.10 -0.16; O -0.83 -1.08 2.00; O 2.29 -0.98 0.33; Al -0.23 -0.61 -2.58; O 0.33 2.71 -0.15; Al -1.13 0.60 2.60; O 0.62 -2.99 1.03; Al -1.46 2.93 0.64; O 3.02 1.51 -0.11; O -3.21 -1.29 0.71; Al -1.73 -2.73 -1.49; O -0.67 2.34 2.66; O -3.25 0.55 -1.47; Al -2.11 -2.34 1.80; Al 1.20 1.79 3.03; O -1.54 0.27 -3.48; Al 3.73 0.15 0.86; O -1.83 -3.36 0.18; Al 3.28 -1.72 -1.00; O -0.60 -2.44 -2.90; O 1.87 -1.61 3.14"}}, "barrier_to_diffusion_eV": {"r²SCAN+rVV10": 1.83, "rev-vdW-DF2": 2.0, "PBE0-D3(BJ)": 1.72, "r²SCAN": 1.8}, "the_step_across_that_top_in_r²SCAN+rVV10": {"gas's_move_Å": 6.3, "film's_largest_move_Å": 0.1, "smallest_ring_found_that_the_gas_passes_through": "Al₄O₄", "larger_ring_found_around_the_gas_at_the_top": "Al₅O₅", "top_above_the_minima_on_its_two_sides,_at_the_relaxations'_settings_eV": [1.44, 1.59]}}, "cell 2": {"search": "The potential tried 71 windows and relaxed 15 hops among 25 sites, in 8,732 force calls. The path repeats after 15.2 Å. DFT was run at 2 of its 7 tops, and at 0 of rival paths.", "highest_top": {"energy_above_the_free_gas_eV": {"r²SCAN+rVV10": 1.4, "rev-vdW-DF2": 1.55, "PBE0-D3(BJ)": 1.34, "r²SCAN": 1.44}, "r²SCAN+rVV10": {"it_is": "a converged saddle", "zero-point_energy_above_the_free_gas's_eV": 0.08, "gas's_wavenumbers_per_cm": [520, 740], "nearest_contacts_Å": "He···O 2.06, He···O 2.08, He···Al 2.08, He···O 2.23, He···Al 2.38, He···O 2.38", "gas's_Bader_charge": -0.05, "from_its_centre_to_the_untouched_film's_nearest_atom_Å": 1.7, "film's_largest_move_Å": "O 0.54", "film's_strain_energy_eV": 0.46, "film's_bonds_changed": "none", "film's_atoms_within_4_Å_of_that_centre": "O 0.05 -0.64 -1.96; O -1.42 1.17 0.96; Al 0.61 -1.37 1.45; O 1.96 -1.06 0.13; Al 0.96 -1.85 -1.14; O 1.07 0.29 2.11; Al 0.17 1.88 1.53; Al -1.67 1.89 -0.68; O -1.14 -1.42 1.89; O 0.02 2.76 -0.11; O 0.15 -2.78 0.22; Al 2.75 0.48 0.73; Al -2.15 0.00 2.00; O 2.36 1.63 -0.63; O -2.89 0.56 -0.99; O -1.35 1.75 -2.46; Al -2.29 0.13 -2.64; O 1.93 2.52 1.68; Al 0.29 -0.34 -3.62; O 1.64 -2.47 2.29; Al 1.93 3.31 0.00; Al -1.64 -3.17 1.43; O -2.72 -2.83 0.02; O -2.33 -1.72 -2.73"}}, "barrier_to_diffusion_eV": {"r²SCAN+rVV10": 1.17, "rev-vdW-DF2": 1.26, "PBE0-D3(BJ)": 1.11, "r²SCAN": 1.16}, "the_step_across_that_top_in_r²SCAN+rVV10": {"gas's_move_Å": 4.9, "film's_largest_move_Å": 0.1, "smallest_ring_found_that_the_gas_passes_through": "Al₅O₅", "larger_ring_found_around_the_gas_at_the_top": "Al₆O₆", "top_above_the_minima_on_its_two_sides,_at_the_relaxations'_settings_eV": [1.03, 0.75]}}, "cell 3": {"search": "The potential tried 72 windows and relaxed 22 hops among 25 sites, in 9,139 force calls. The path repeats after 10.4 Å. DFT was run at 1 of its 4 tops, and at 4 of rival paths.", "highest_top": {"energy_above_the_free_gas_eV": {"r²SCAN+rVV10": 1.36, "rev-vdW-DF2": 1.47, "PBE0-D3(BJ)": 1.33, "r²SCAN": 1.41}, "r²SCAN+rVV10": {"it_is": "a converged saddle", "zero-point_energy_above_the_free_gas's_eV": 0.08, "gas's_wavenumbers_per_cm": [470, 810], "nearest_contacts_Å": "He···Al 1.86, He···O 2.05, He···O 2.09, He···Al 2.17, He···O 2.22, He···O 2.29", "gas's_Bader_charge": -0.06, "from_its_centre_to_the_untouched_film's_nearest_atom_Å": 1.76, "film's_largest_move_Å": "O 0.27", "film's_strain_energy_eV": 0.25, "film's_bonds_changed": "none", "film's_atoms_within_4_Å_of_that_centre": "Al 1.15 0.98 1.09; O 0.87 -0.69 1.73; O -1.37 0.82 -1.35; Al -1.63 -0.92 -1.10; O 0.15 -1.66 -1.46; O 1.10 1.96 -0.41; O -1.40 -2.01 0.38; Al -0.09 1.93 -1.80; O -0.02 2.00 1.93; Al 0.12 -2.95 -0.16; Al -0.37 -1.52 2.74; O -2.42 1.03 1.84; O 2.66 0.90 1.95; O -3.38 -0.51 -0.46; Al -3.35 1.12 0.26; Al 1.05 -1.82 -2.95; Al -1.22 1.42 3.15; Al 2.13 -0.50 3.12; O 1.02 1.83 -3.20; Al -0.45 3.57 1.35; O -0.81 -0.16 3.75; O 1.92 -3.34 -0.33; O -2.24 -1.96 -2.48"}}, "barrier_to_diffusion_eV": {"r²SCAN+rVV10": 1.27, "rev-vdW-DF2": 1.33, "PBE0-D3(BJ)": 1.24, "r²SCAN": 1.27}, "the_step_across_that_top_in_r²SCAN+rVV10": {"gas's_move_Å": 3.7, "film's_largest_move_Å": 0.3, "smallest_ring_found_that_the_gas_passes_through": "Al₅O₅", "top_above_the_minima_on_its_two_sides,_at_the_relaxations'_settings_eV": [0.34, 1.28]}}, "cell 4": {"search": "The potential tried 73 windows and relaxed 41 hops among 27 sites, in 18,970 force calls. The path repeats after 10.3 Å. DFT was run at 2 of its 3 tops, and at 1 of rival paths.", "highest_top": {"energy_above_the_free_gas_eV": {"r²SCAN+rVV10": 1.99, "rev-vdW-DF2": 2.02, "PBE0-D3(BJ)": 1.94, "r²SCAN": 2.05}, "r²SCAN+rVV10": {"it_is": "a converged saddle", "zero-point_energy_above_the_free_gas's_eV": 0.1, "gas's_wavenumbers_per_cm": [740, 860], "nearest_contacts_Å": "He···O 1.96, He···O 2.00, He···O 2.02, He···O 2.06, He···Al 2.18, He···Al 2.22", "gas's_Bader_charge": -0.06, "from_its_centre_to_the_untouched_film's_nearest_atom_Å": 1.82, "film's_largest_move_Å": "O 0.20", "film's_strain_energy_eV": 0.32, "film's_bonds_changed": "none", "film's_atoms_within_4_Å_of_that_centre": "O -1.15 0.93 1.28; O 0.87 0.23 -1.79; O 1.62 -0.24 1.18; O -1.57 -1.21 -0.56; Al 2.10 -0.18 -0.56; Al -0.69 -0.63 -2.02; Al 0.17 0.01 2.24; Al -2.49 0.19 0.37; O -1.00 -1.42 2.19; Al -1.11 -2.51 0.75; O -2.39 1.32 -1.07; O 0.41 -3.12 0.27; O 2.34 -1.87 -1.08; O -0.27 -2.24 -2.68; O 0.20 1.57 3.13; O -1.15 0.50 -3.29; O 3.33 1.09 -0.59; Al -1.35 2.30 2.38; Al -1.56 2.86 -1.49; O 0.14 2.90 -2.11; Al 0.58 1.36 -3.28; Al 2.78 -1.17 2.20; Al 1.33 -2.80 -2.18; O 1.31 -1.07 3.57"}}, "barrier_to_diffusion_eV": {"r²SCAN+rVV10": 1.94, "rev-vdW-DF2": 1.93, "PBE0-D3(BJ)": 1.89, "r²SCAN": 1.94}, "the_step_across_that_top_in_r²SCAN+rVV10": {"gas's_move_Å": 3.8, "film's_largest_move_Å": 0.2, "smallest_ring_found_that_the_gas_passes_through": "Al₄O₄", "top_above_the_minima_on_its_two_sides,_at_the_relaxations'_settings_eV": [0.47, 1.95]}}, "cell 5": {"search": "The potential tried 74 windows and relaxed 39 hops among 26 sites, in 15,846 force calls. The path repeats after 10.5 Å. DFT was run at 4 of its 10 tops, and at 1 of rival paths.", "highest_top": {"energy_above_the_free_gas_eV": {"r²SCAN+rVV10": 1.54, "rev-vdW-DF2": 1.61, "PBE0-D3(BJ)": 1.51, "r²SCAN": 1.6}, "r²SCAN+rVV10": {"it_is": "a converged saddle", "zero-point_energy_above_the_free_gas's_eV": 0.09, "gas's_wavenumbers_per_cm": [690, 790], "nearest_contacts_Å": "He···O 2.05, He···Al 2.05, He···O 2.06, He···O 2.11, He···O 2.13, He···Al 2.33", "gas's_Bader_charge": -0.06, "from_its_centre_to_the_untouched_film's_nearest_atom_Å": 1.91, "film's_largest_move_Å": "O 0.15", "film's_strain_energy_eV": 0.19, "film's_bonds_changed": "none", "film's_atoms_within_4_Å_of_that_centre": "O 1.88 0.77 0.23; Al -1.17 -1.29 -1.09; O -2.01 0.18 -0.42; O -0.36 0.07 2.07; O 0.50 -1.11 -1.75; Al -1.76 0.90 1.24; Al 1.92 -0.15 -1.31; Al 1.43 0.23 1.88; O -1.00 -2.56 0.09; O -1.16 2.47 0.75; Al 2.19 2.42 -0.44; Al -0.84 3.25 -0.75; O 0.83 2.96 -1.56; O 2.33 -1.22 2.34; O 2.88 -1.65 -1.27; O 2.55 1.30 -2.19; Al -3.11 1.39 -1.27; O -0.51 0.49 -3.61; Al -0.31 -3.43 1.36; O -2.14 -2.21 -2.26; O 1.94 1.65 2.85; Al -0.84 -0.83 3.64; Al 1.70 -2.53 -2.38; O 0.02 -2.60 2.94; O 1.63 3.54 0.82; O -3.46 0.67 1.88"}}, "barrier_to_diffusion_eV": {"r²SCAN+rVV10": 1.4, "rev-vdW-DF2": 1.44, "PBE0-D3(BJ)": 1.35, "r²SCAN": 1.39}, "the_step_across_that_top_in_r²SCAN+rVV10": {"gas's_move_Å": 3.8, "film's_largest_move_Å": 0.1, "smallest_ring_found_that_the_gas_passes_through": "Al₄O₄", "top_above_the_minima_on_its_two_sides,_at_the_relaxations'_settings_eV": [0.95, 1.02]}}}, "run_times": ["r²SCAN+rVV10 relaxation and vibrations of the free gas, in VASP (1 atoms): 45 s on 16 vCPUs (AMD EPYC).", "single points in r²SCAN+rVV10, then rev-vdW-DF2, then r²SCAN, then PBE0-D3(BJ), in VASP, 16 runs (1 to 111 atoms): 185 to 1,920 s each on 16 vCPUs (AMD EPYC, Intel Xeon).", "r²SCAN+rVV10 relaxation of the film alone, in VASP, 7 runs (110 atoms): 95 to 507 s each on 16 vCPUs (AMD EPYC, Intel Xeon).", "the search for sites and paths with the learned potential PET-MAD-S 1.6, 5 runs (111 atoms): 1,374 to 3,642 s each on 16 vCPUs (AMD EPYC, Intel Xeon).", "r²SCAN+rVV10 relaxation of the gas at a site, in VASP, 15 runs (111 atoms): 106 to 281 s each on 16 vCPUs (AMD EPYC, Intel Xeon).", "r²SCAN+rVV10 search for the saddle at a top, in VASP, 22 runs (111 atoms): 222 to 618 s each on 16 vCPUs (AMD EPYC, Intel Xeon).", "r²SCAN+rVV10 relaxations from both sides of the highest top, in VASP, 5 runs (111 atoms): 677 to 1,339 s each on 16 vCPUs (AMD EPYC, Intel Xeon).", "single points in r²SCAN+rVV10, in VASP, 10 runs (110 atoms): 161 to 279 s each on 16 vCPUs (AMD EPYC, Intel Xeon).", "r²SCAN+rVV10 vibrations of the gas in the held film, in VASP, 10 runs (111 atoms): 194 to 389 s each on 16 vCPUs (AMD EPYC, Intel Xeon)."]}